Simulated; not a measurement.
{"formula": "MnCu4Al", "space_group": "Cmmm", "property": "plasma frequency and Fermi velocity", "method": {"name": "r²SCAN", "program": "The DFT code and BoltzTraP2 26.3.1", "known_error": "In our tests on 28 metals, its plasma frequencies missed the measured ones by 13% in the median and were mostly too high, most of all in the magnets Fe and FeSn, at 1.7 and 2.6 times the measured."}, "notes": ["BoltzTraP2 interpolated the bands from 453 irreducible k-points. The sums over the Fermi surface are at 300 K, without spin–orbit coupling. The plasma frequency is Drude's, unscreened. All electrons are taken to have one mean free path λ, which isn't calculated. Correlations that make electrons heavier are left out.", "These are the figures of the magnetic order that is given, and can change much with that order.", "The remaining notes are on the crystal's structure and ground state.", "r²SCAN can give a metal moments that are too large, or that the real one lacks, and can choose the wrong order."], "values": {"plasma_frequency_eV": 6.69, "rms_fermi_velocity_1e5_m_per_s": 9.0, "resistivity_times_mean_free_path_1e-16_ohm_m2": 10.5, "lowest_plasma_frequency_eV": 6.04, "highest_plasma_frequency_eV": 7.05, "resistivity_times_mean_free_path_along_best_axis_1e-16_ohm_m2": 9.26, "resistivity_times_mean_free_path_along_worst_axis_1e-16_ohm_m2": 12.8, "spin_polarisation_of_current_percent": 53}, "structure": {"cell": {"a": 4.251, "b": 8.22, "c": 4.248}, "sites": [["Mn", "2a", 0, 0, 0], ["Cu", "4i", 0, 0.3314, 0], ["Cu", "4j", 0, 0.1709, 0.5], ["Al", "2c", 0.5, 0, 0.5]], "relaxed_in": "r²SCAN", "starting_structure": "a calculated one from the Alexandria database"}, "ground_state": {"method": "r²SCAN", "program": "dft", "energy_above_hull_meV_per_atom": 14, "magnetic_order": "ferromagnetic"}, "notes_on_the_results": {"notes": ["The plasma frequency is 7.05 eV along a, 6.94 along c and 6.04 along b, with a root mean square of 6.69.", "The resistivity times λ is 9.26 × 10⁻¹⁶ Ω m² along a, 9.96 along c and 12.8 along b, with a harmonic mean of 10.5.", "The mean plasma frequency is 5.86 eV for the majority spin and 3.24 eV for the minority spin, which add in squares. In these sums the two spins have 0.15 and 0.11 states per eV and atom, with root-mean-square velocities of 10.5 and 6.59 × 10⁵ m/s. With one relaxation time, the current's spin polarisation is 53%, in favour of the majority spin."]}, "run_times": {"this_property": ["r²SCAN single point with band energies, 3 runs (6 atoms, 1,152 k-points, spin-polarised): from 15 s (bands at 170 k-points) to 17 s (bands at 320 k-points) on 16 vCPUs (AMD EPYC), summing to 49 s.", "BoltzTraP2, band interpolation and Boltzmann transport, 2 runs (6 atoms, 7 bands): 13 s (170 irreducible k-points) and 15 s (453 irreducible k-points) on 4 vCPUs (AMD EPYC).", "Together these used 15 vCPU-minutes."]}}